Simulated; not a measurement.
{"series": "A molecule breaks one of a surface atom's bonds (the etchant: HF; the proton's relay: NH₃; the surface: amorphous SiO₂ with 1.4 free OH per nm²; the site: 1; the bond: to *O (a back bond); the atom's bonds to the solid: 3)", "what_changes": "the atom's end groups", "about": "These values are gathered from the members' own records, and the series may have further members that aren't given here. A pair of members is compared in the methods that have both. The methods disagree on it if two put it in opposite orders, each by more than any stated margin, and it's otherwise too close to tell if one is within that margin. Signs are counted likewise. A percentage is null where the mean size is within the margin. Agreement between methods doesn't show that they're right.", "quantities": [{"quantity": "the adsorption energy, in eV", "methods_and_checks": ["Plane-wave PAW DFT on slabs in VASP 6.6.1, with no zero-point terms. A learned potential proposed the structures, r²SCAN+rVV10 converged them, and any other method is a single point on those. Where 17 saddles from the same search were set against experiments, mostly for small molecules on silicon and metals, r²SCAN+rVV10's energy from the gas was off by 0.38 eV on average (70% of their mean size), and too low in 16. Against seven measured activation energies of eliminations from silanes, halodisilanes and germanes in the gas, r²SCAN+rVV10 with zero-point terms was off by 0.18 eV on average (8%), and missed our mark on the changes between like reactions (0.28 eV off, or about 100% of their mean size). On those molecules ωB97M-V (7%) and CCSD(T) (5%) met our marks. The highest step of one atom's removal didn't predict the measured activation energies of eight whole etches of Si and SiO₂, and missed our mark. Three of those, all by halogens or their atoms, had a stage for which no path to a stable product was found, and the other five were off by 0.8 eV on average (about 80%). These checks, and any counts of repeated searches, are from calculations in our DFT code, another code. The quickest 26 of 28 steps that were searched afresh in both codes had the same sort of outcome, though in one a search found only a part of the path. Their r²SCAN+rVV10 barriers and other energies differed by a mean 0.018 eV (under 2%), and by at most 0.05 eV but for two reaction energies (0.13 and 0.28 eV), whose searches probably found different products. The other 2 weren't compared. RPBE has no dispersion term, so can put a state that dispersion binds, as it does a large adsorbed molecule, far too high. The methods' agreement is therefore also counted without it. A value “on a cluster” is a hybrid's on the slab, corrected to the named method on a cluster that is cut from it, and so isn't independent of that hybrid's."], "members": [{"member": "(OH)", "note": "Its own record lists a doubt. Its path starts with one bond already parted, for which no saddle was located.", "r²SCAN+rVV10": -1.51, "HSE06-D3(BJ)": -1.44, "rev-vdW-DF2": -1.45, "RPBE": -0.78, "ωB97M-V on a cluster": -1.34}, {"member": "F", "note": "Its own record lists a doubt. Its path starts with one bond already parted, for which no saddle was located.", "r²SCAN+rVV10": -1.41, "HSE06-D3(BJ)": -1.27, "rev-vdW-DF2": -1.32, "RPBE": -0.53, "ωB97M-V on a cluster": -1.18}], "agreement": {"margin": 0.03, "all methods but RPBE and ωB97M-V on a cluster": {"on_each_member's_sign": {"agree": 2, "disagree": 0}, "on_each_pair's_order": {"agree": 1, "disagree": 0}}, "all methods": {"on_each_member's_sign": {"agree": 2, "disagree": 0}, "on_each_pair's_order": {"agree": 1, "disagree": 0}}, "HSE06-D3(BJ) against r²SCAN+rVV10": {"on_each_member's_sign": {"agree": 2, "disagree": 0}, "on_each_pair's_order": {"agree": 1, "disagree": 0}, "mean_difference": 0.105, "mean_absolute_difference_as_percent_of_the_mean_size": 7.2, "mean_absolute_difference_in_changes_between_members_as_percent_of_their_mean_size": 70.0}, "rev-vdW-DF2 against r²SCAN+rVV10": {"on_each_member's_sign": {"agree": 2, "disagree": 0}, "on_each_pair's_order": {"agree": 1, "disagree": 0}, "mean_difference": 0.075, "mean_absolute_difference_as_percent_of_the_mean_size": 5.1, "mean_absolute_difference_in_changes_between_members_as_percent_of_their_mean_size": 30.0}, "RPBE against r²SCAN+rVV10": {"on_each_member's_sign": {"agree": 2, "disagree": 0}, "on_each_pair's_order": {"agree": 1, "disagree": 0}, "mean_difference": 0.805, "mean_absolute_difference_as_percent_of_the_mean_size": 55.1, "mean_absolute_difference_in_changes_between_members_as_percent_of_their_mean_size": 150.0}, "ωB97M-V on a cluster against r²SCAN+rVV10": {"on_each_member's_sign": {"agree": 2, "disagree": 0}, "on_each_pair's_order": {"agree": 1, "disagree": 0}, "mean_difference": 0.2, "mean_absolute_difference_as_percent_of_the_mean_size": 13.7, "mean_absolute_difference_in_changes_between_members_as_percent_of_their_mean_size": 60.0}}}, {"quantity": "the reaction energy, in eV", "methods_and_checks": ["Plane-wave PAW DFT on slabs in VASP 6.6.1, with no zero-point terms. A learned potential proposed the structures, r²SCAN+rVV10 converged them, and any other method is a single point on those. Where 17 saddles from the same search were set against experiments, mostly for small molecules on silicon and metals, r²SCAN+rVV10's energy from the gas was off by 0.38 eV on average (70% of their mean size), and too low in 16. Against seven measured activation energies of eliminations from silanes, halodisilanes and germanes in the gas, r²SCAN+rVV10 with zero-point terms was off by 0.18 eV on average (8%), and missed our mark on the changes between like reactions (0.28 eV off, or about 100% of their mean size). On those molecules ωB97M-V (7%) and CCSD(T) (5%) met our marks. The highest step of one atom's removal didn't predict the measured activation energies of eight whole etches of Si and SiO₂, and missed our mark. Three of those, all by halogens or their atoms, had a stage for which no path to a stable product was found, and the other five were off by 0.8 eV on average (about 80%). These checks, and any counts of repeated searches, are from calculations in our DFT code, another code. The quickest 26 of 28 steps that were searched afresh in both codes had the same sort of outcome, though in one a search found only a part of the path. Their r²SCAN+rVV10 barriers and other energies differed by a mean 0.018 eV (under 2%), and by at most 0.05 eV but for two reaction energies (0.13 and 0.28 eV), whose searches probably found different products. The other 2 weren't compared. RPBE has no dispersion term, so can put a state that dispersion binds, as it does a large adsorbed molecule, far too high. The methods' agreement is therefore also counted without it. A value “on a cluster” is a hybrid's on the slab, corrected to the named method on a cluster that is cut from it, and so isn't independent of that hybrid's."], "members": [{"member": "(OH)", "note": "Its own record lists a doubt.", "r²SCAN+rVV10": -2.09, "HSE06-D3(BJ)": -2.0, "rev-vdW-DF2": -1.74, "RPBE": -1.25, "ωB97M-V on a cluster": -2.01}, {"member": "F", "note": "Its own record lists a doubt. It's to the lowest product found. The path's own is -1.96 eV in r²SCAN+rVV10.", "r²SCAN+rVV10": -2.01, "HSE06-D3(BJ)": -1.93, "rev-vdW-DF2": -1.69, "RPBE": -1.38}], "agreement": {"margin": 0.03, "all methods but RPBE and ωB97M-V on a cluster": {"on_each_member's_sign": {"agree": 2, "disagree": 0}, "on_each_pair's_order": {"agree": 1, "disagree": 0}}, "all methods": {"on_each_member's_sign": {"agree": 2, "disagree": 0}, "on_each_pair's_order": {"agree": 0, "disagree": 1}}, "HSE06-D3(BJ) against r²SCAN+rVV10": {"on_each_member's_sign": {"agree": 2, "disagree": 0}, "on_each_pair's_order": {"agree": 1, "disagree": 0}, "mean_difference": 0.085, "mean_absolute_difference_as_percent_of_the_mean_size": 4.1, "mean_absolute_difference_in_changes_between_members_as_percent_of_their_mean_size": 12.5}, "rev-vdW-DF2 against r²SCAN+rVV10": {"on_each_member's_sign": {"agree": 2, "disagree": 0}, "on_each_pair's_order": {"agree": 1, "disagree": 0}, "mean_difference": 0.335, "mean_absolute_difference_as_percent_of_the_mean_size": 16.3, "mean_absolute_difference_in_changes_between_members_as_percent_of_their_mean_size": 37.5}, "RPBE against r²SCAN+rVV10": {"on_each_member's_sign": {"agree": 2, "disagree": 0}, "on_each_pair's_order": {"agree": 0, "disagree": 1}, "mean_difference": 0.735, "mean_absolute_difference_as_percent_of_the_mean_size": 35.9, "mean_absolute_difference_in_changes_between_members_as_percent_of_their_mean_size": 262.5}}}]}